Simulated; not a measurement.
{"formula": "AgHg2InSe4", "space_group": "Cm", "property": "phonon spectrum", "method": {"name": "harmonic phonons by finite displacements in r²SCAN+rVV10", "program": "Our DFT code for the forces and phonopy 4.13 for the interpolation, with our own scripts for the force constants and sums", "known_error": "In our tests of r²SCAN, 11 of 136 crystals with a measured structure had an imaginary mode, and in 7 crystals whose lowest mode was at 20i to 73i cm⁻¹, VASP's lay within 9 cm⁻¹ of it."}, "notes": ["The force constants are from frozen waves at 6 distinct wavevectors, on a superlattice that is at least 8 Å across. The softest waves were calculated again with more k-points.", "The electrons are smeared by 0.15 eV, which weakens any anomaly that comes from the Fermi surface.", "The k-points can move a metal's low modes far: in our tests a denser mesh raised one by half in one metal, and made a large imaginary one real in another.", "A negative frequency is an imaginary one.", "Wavevectors q are in the reciprocal axes of the conventional cell.", "The values leave out spin–orbit coupling.", "The remaining notes are on the crystal's structure and ground state.", "r²SCAN+rVV10 puts Cu's and Ag's filled d levels too high, so such a compound's gap is typically 0.6 to 1.1 eV too narrow, and can close."], "caution": "Some of these results are doubtful; see the notes after them.", "values": {"has_imaginary_modes": null, "highest_frequency_cm-1": 231, "optical_frequencies_at_gamma_cm-1": [15, 19, 20, 27, 31, 38, 82, 89, 98, 127, 132, 153, 160, 161, 167, 170, 175, 175, 181, 199, 217], "frequencies_at_zone_boundary_cm-1": {"q = (1/2, 1/2, 1/2)": [10, 17, 20, 24, 26, 35, 41, 49, 84, 94, 104, 109, 141, 153, 158, 168, 171, 172, 174, 180, 184, 188, 193, 218], "q = (1, 0, 0)": [13, 17, 18, 20, 22, 28, 36, 43, 64, 77, 83, 99, 127, 131, 156, 161, 165, 165, 169, 176, 178, 181, 199, 227], "q = (1, 0, 1/2)": [17, 20, 22, 23, 27, 34, 40, 43, 66, 75, 84, 102, 131, 142, 156, 160, 161, 169, 171, 171, 174, 183, 195, 231], "q = (0, 0, 1/2)": [18, 20, 20, 21, 28, 36, 39, 42, 69, 72, 87, 94, 132, 140, 154, 160, 163, 164, 170, 174, 176, 185, 201, 224], "q = (1/2, 1/2, 0)": [20, 22, 26, 27, 31, 43, 44, 50, 83, 92, 103, 106, 146, 151, 160, 168, 172, 173, 175, 180, 187, 188, 192, 219]}, "dispersion_cm-1": {"(ζ, 0, 0)": {"ζ = 0": [0, 0, 0, 15, 19, 20, 27, 31, 38, 82, 89, 98, 127, 132, 153, 161, 161, 167, 170, 175, 175, 181, 199, 217], "ζ = 1/4*": [5, 7, 16, 16, 19, 21, 29, 34, 38, 82, 89, 99, 127, 132, 154, 160, 161, 167, 169, 174, 176, 181, 199, 218], "ζ = 1/2*": [11, 12, 16, 19, 20, 26, 36, 37, 43, 80, 89, 99, 127, 132, 157, 161, 161, 167, 168, 174, 177, 181, 199, 222], "ζ = 3/4*": [13, 15, 17, 19, 22, 28, 37, 41, 57, 78, 86, 99, 127, 132, 156, 161, 164, 166, 169, 174, 178, 181, 199, 226], "ζ = 1": [13, 17, 18, 20, 22, 28, 36, 43, 64, 77, 83, 99, 127, 131, 156, 161, 165, 165, 169, 176, 178, 181, 199, 227]}, "(0, ζ, 0)": {"ζ = 0": [0, 0, 0, 15, 19, 20, 27, 31, 38, 82, 89, 98, 127, 132, 153, 161, 161, 167, 170, 175, 175, 181, 199, 217], "ζ = 1/4*": [-12, 8, 16, 20, 28, 39, 41, 51, 69, 85, 94, 101, 138, 144, 154, 163, 168, 169, 173, 177, 179, 185, 194, 217], "ζ = 1/2*": [17, 21, 25, 28, 32, 41, 46, 51, 82, 92, 103, 106, 147, 151, 159, 168, 172, 174, 175, 180, 185, 189, 192, 219], "ζ = 3/4*": [9, 19, 24, 32, 35, 40, 44, 57, 77, 84, 87, 101, 138, 143, 156, 163, 170, 171, 174, 176, 180, 186, 194, 224], "ζ = 1": [13, 17, 18, 20, 22, 28, 36, 43, 64, 77, 83, 99, 127, 131, 156, 161, 165, 165, 169, 176, 178, 181, 199, 227]}, "(0, 0, ζ)": {"ζ = 0": [0, 0, 0, 15, 19, 20, 27, 31, 38, 82, 89, 98, 127, 132, 153, 161, 161, 167, 170, 175, 175, 181, 199, 217], "ζ = 1/8*": [0, 7, 16, 16, 19, 23, 31, 34, 38, 82, 89, 98, 128, 133, 153, 160, 161, 167, 170, 175, 175, 182, 199, 218], "ζ = 1/4*": [9, 13, 18, 20, 24, 30, 37, 39, 45, 81, 89, 96, 129, 135, 154, 160, 161, 166, 170, 175, 175, 183, 200, 220], "ζ = 3/8*": [17, 17, 19, 21, 27, 34, 39, 40, 59, 78, 88, 94, 131, 139, 154, 160, 162, 165, 170, 174, 176, 185, 201, 223], "ζ = 1/2": [18, 20, 20, 21, 28, 36, 39, 42, 69, 72, 87, 94, 132, 140, 154, 160, 163, 164, 170, 174, 176, 185, 201, 224]}}, "density_of_states": {"bin_width_cm-1": 20, "percent_of_modes": [8, 17, 8, 3, 9, 4, 3, 9, 23, 10, 2, 2], "percent_imaginary": 0.7}, "mean_frequency_cm-1": null, "zero_point_energy_meV_per_atom": null, "vibrational_entropy_J_per_K_mol_atoms": null, "isochoric_heat_capacity_J_per_K_mol_atoms": null}, "structure": {"cell": {"a": 15.786, "b": 4.29, "c": 7.438, "beta": 116.58}, "sites": [["Ag", "2a", 0, 0, 0], ["Hg", "2a", 0.2285, 0, 0.8406], ["Hg", "2a", 0.7594, 0, 0.4211], ["In", "2a", 0.4927, 0, 0.4447], ["Se", "2a", 0.0417, 0, 0.6841], ["Se", "2a", 0.3079, 0, 0.2674], ["Se", "2a", 0.57, 0, 0.2079], ["Se", "2a", 0.8151, 0, 0.8065]], "relaxed_in": "r²SCAN+rVV10", "starting_structure": "a calculated one, made by putting other elements into a structure from the Materials Project or the Crystallography Open Database and relaxing it with the learned potential PET-OMat"}, "ground_state": {"method": "r²SCAN+rVV10", "program": "our DFT code", "energy_above_hull_meV_per_atom": 29, "magnetic_order": "none"}, "notes_on_the_results": {"notes": ["It isn't settled whether any mode is imaginary. Although no mode is imaginary at the wavevectors that were calculated, the interpolation makes 0.7% of the modes between them imaginary, down to 13i cm⁻¹. Calculated directly at q = (1/4, 1/4, 0), where it gave 13i, the lowest mode is 17 cm⁻¹.", "The zone's boundary is listed only where a wave doubles the cell. The softest mode there has 90% of its kinetic energy on Hg. Hg moves furthest.", "The sums over the modes don't count as values, since they need every mode to be real, which is in doubt. With every imaginary mode, which is 0.7% of all, taken as a real one of the same size, the sums over the zone give a mean frequency of 110 cm⁻¹, a zero-point energy of 20.5 meV per atom, and at 298 K an entropy of 48.8 and a heat capacity of 24.2 J/(K·mol of atoms). The lowest gap in the spectrum runs from 109 to 127 cm⁻¹.", "It's calculated as a metal, without LO–TO splitting, so if the real crystal has a gap, the top of each band of modes may be too low.", "The dispersion's lines are in the reciprocal axes of the conventional cell, and run from Γ up to the wave that doubles the primitive cell. A point with * is interpolated, which is least sure for the lowest branches, and can make a real mode imaginary. On a superlattice under 10 Å across, a low mode with * can be off by half or more, as one was in our test of HfVGe. Here the interpolation may well make the lowest modes too soft."]}, "run_times": {"this_property": ["Our DFT code, r²SCAN+rVV10 single point, 198 runs: from 26 s (8 atoms, 480 k-points) to 4.0 min (16 atoms, 540 k-points) on 16 vCPUs, summing to 4.9 h.", "phonopy, phonon spectrum and thermal properties from given force constants (8 atoms): 2 s on 4 vCPUs (Intel Xeon).", "phonopy, phonon density of states from given force constants (8 atoms): 1 s on 4 vCPUs (Intel Xeon).", "phonopy, phonon dispersion from given force constants (8 atoms): 2 s on 4 vCPUs (Intel Xeon).", "Together these used 79 vCPU-hours."]}}